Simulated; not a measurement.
{"formula": "Rb5O2Cl2", "space_group": "C2/m", "property": "band gap", "method": {"name": "HSE06, without phonons or spin–orbit coupling", "program": "dft", "known_error": "In our tests HSE06 left no gap in two magnets that are measured to have one of about 1 eV or more."}, "notes": ["The calculation keeps the crystal's symmetry, so it could miss a gap that needs orbitals or charges to order, or atoms to pair.", "The remaining notes are on the crystal's structure and ground state.", "Without a U, r²SCAN+rVV10 can turn an insulating oxide or halide with moments into a metal.", "r²SCAN+rVV10 can give a metal moments that are too large, or that the real one lacks, and can choose the wrong order."], "caution": "The crystal's structure or ground state is in some doubt; see the notes after the results.", "values": {"band_gap_eV": 0.0, "sizes_of_the_largest_moments_within_atomic_spheres_μB": {"O": 0.51}}, "structure": {"cell": {"a": 14.843, "b": 5.262, "c": 8.529, "beta": 124.6}, "sites": [["Rb", "2a", 0, 0, 0], ["Rb", "4i", 0.1185, 0, 0.7358], ["Rb", "4i", 0.3529, 0, 0.6078], ["O", "4i", 0.1162, 0, 0.409], ["Cl", "4i", 0.3783, 0, 0.037]], "relaxed_in": "r²SCAN+rVV10", "starting_structure": "a calculated one from the Alexandria database"}, "ground_state": {"method": "r²SCAN+rVV10", "program": "dft", "energy_above_hull_meV_per_atom": 80, "band_gap_eV": 0.0, "magnetic_order": "antiferromagnetic", "kind_of_order_is_decided_in_this_method": false}, "notes_on_the_results": {"notes": ["The remaining notes are on the crystal's structure and ground state.", "The magnetic order is undecided, since the lowest states are too close to rank with confidence."]}, "run_times": {"this_property": ["HSE06 single point with band energies (18 atoms, 30 k-points, bands at 7 k-points, spin-polarised): 2.1 min on 32 vCPUs (Intel Xeon)."]}}